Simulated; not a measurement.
{"formula": "Zr2Co", "space_group": "Immm", "property": "magnetic ground state among collinear orders", "method": {"name": "r²SCAN", "program": "dft", "known_error": "On metals of V to Ni other than oxides and halides in our tests, it told rightly whether a magnet has a net moment or is an antiferromagnet in 82 of 96, made strong magnets' net moments 14% too large on average, and gave moments to 13 of 22 that have no magnetic order. Its competing phases and elements may have used any of our builds. Put on one zero, their energies agreed within 0.13 meV per atom in nine of ten, but about one magnetic run in fifty ended in another state."}, "notes": ["r²SCAN puts the magnetic metals Cr, Fe and Co too low in energy beside many of their compounds, so one that has been made can seem unstable, most of all where that element is among its competing phases."], "caution": "Some of these results are doubtful; see the notes after them.", "structure": {"cell": {"a": 3.305, "b": 6.109, "c": 11.241}, "sites": [["Zr", "4g", 0, 0.2544, 0], ["Zr", "4i", 0, 0, 0.2841], ["Co", "4j", 0.5, 0, 0.1212]], "relaxed_in": "r²SCAN", "starting_structure": "a calculated one from the Alexandria database"}, "values": {"magnetic_order": "none", "kind_of_order_is_decided_in_this_method": true, "net_moment_μB_per_formula_unit": 0.0}, "ground_state": {"method": "r²SCAN", "program": "dft", "energy_above_hull_meV_per_atom": 75}, "notes_on_the_results": {"notes": ["Another structure of this formula, a measured one (COD 1524514) in space group I4/mcm, lies 23 meV per atom below the crystal.", "No lower state came from starting with parallel or opposed spins."]}}